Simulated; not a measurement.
{"material": "amorphous Al₀.₈Zr₀.₂O₁.₁₆N₀.₂₉ on 4H-SiC", "family": "amorphous insulators on GaN and silicon carbide", "design": {"channel": "4H-SiC", "host": "Al", "guest": "Zr", "share": 0.2, "nitrogen": 0.2}, "what": "one periodic stack of amorphous Al₀.₈Zr₀.₂O₁.₁₆N₀.₂₉ and 4H-SiC(0001), with two interfaces", "formula": "Al37Zr9C120H24N15O63Si120", "method": "Quenched from the melt with the learned potential PET-MAD, and partly relaxed in r²SCAN with the channel's inner planes held. The barriers use this stack's line-up, HSE06 edges for the channel, and dielectric-dependent PBE0 edges for the vibrating glass. The channel is two mirrored halves, whose backs are capped with hydrogen and face each other across a gap.", "check_against_measurements": {"summary": "Barriers for holes were compared with 18 photoemission values from three groups, mostly of simple oxides on GaN. A change of insulator within one group's values was 0.63 eV off, against 1.03 eV for predicting no change, but among the metal oxides alone it was hardly better than predicting no change. Barriers for electrons failed the same check (1.6 eV off, no better than no change), and oxynitrides, the interface's own dipole and the other properties are unchecked.", "properties": {"barrier for holes": {"bar": "missed, with an error in a change of 0.63 eV, where 0.5 was allowed and predicting no change gives 1.03", "least_change_taken_as_resolved": "0.65 eV"}}, "failed": {"barrier for electrons": "an error in a change of 1.63 eV, against a bar of 0.50 and 1.60 for predicting no change"}}, "known_limit": "Against 12 measured cases on GaN and SiC, ten of this method's conduction edges were within about 0.8 eV, as often high as low. MgO's was about 3 eV too low, and that of an oxide of Al and Ti 1.5 eV too high. So a change in the barrier for electrons between insulators was no better than predicting none.", "caveats": ["By our own rule, a cell is partly crystallised if its cations' strongest Bragg peak is over half a perfect crystal's. Glassy ones have 0.15 to 0.4 of it, and some lie between.", "The hybrid's gaps of these glasses can miss those of real films by about 2 eV either way. Silica's is 9.9 eV against a measured 8.9 (Afanas'ev and Stesmans, 2000), and MgO's barriers on GaN are 2.3 eV for holes and 0.1 for electrons, against a measured 1.2 and 2.8 (Supardan and colleagues, 2019)."], "against_photoemission": "This very pair wasn't compared. In the check's Al₂O₃ on 4H-SiC, the insulator's conduction edge over the channel's valence edge is 0.82 eV below one group's measured value, and the barrier for holes is 0.71 eV above one group's measured value. Nitrogen moves the valence edge, and this design may miss by another amount.", "quench_ps": 13.8, "partly_crystallised": false, "strongest_bragg_peak_of_the_cations": 0.258, "barriers_ev": {"electrons": 0.515, "holes": 1.939}, "r2scan_gap_at_one_k_point_ev": 3.084, "largest_force_left_ev_angstrom": 0.058, "structure_from_learned_potential": {"lattice_angstrom": [[9.228, 5.328, 0.0], [-9.228, 5.328, 0.0], [0.0, 0.0, 44.769]], "sites_fractional": [["Si", 0.0042, 0.5005, 0.6122], ["Si", 0.1673, 0.8412, 0.6118], ["Si", 0.9964, 0.9985, 0.6125], ["Si", 0.1647, 0.334, 0.6135], ["Si", 0.3338, 0.6727, 0.6116], ["Si", 0.3391, 0.173, 0.6119], ["Si", 0.5042, 0.5046, 0.612], ["Si", 0.661, 0.8336, 0.6121], ["Si", 0.4993, 0.003, 0.6124], ["Si", 0.6694, 0.3377, 0.6138], ["Si", 0.8354, 0.6677, 0.613], ["Si", 0.835, 0.1675, 0.6144], ["C", 0.1671, 0.6709, 0.5978], ["C", 0.3355, 0.005, 0.5978], ["C", 0.167, 0.1673, 0.5997], ["C", 0.3338, 0.5026, 0.5996], ["C", 0.4987, 0.8372, 0.5975], ["C", 0.5033, 0.3382, 0.5979], ["C", 0.6694, 0.6701, 0.5984], ["C", 0.8318, 0.0011, 0.5985], ["C", 0.668, 0.169, 0.5996], ["C", 0.8359, 0.5021, 0.5987], ["C", 0.9986, 0.8347, 0.5981], ["C", 0.9998, 0.3325, 0.5982], ["Si", 0.1665, 0.6673, 0.5559], ["Si", 0.3339, 0.0008, 0.5558], ["Si", 0.1664, 0.1667, 0.5565], ["Si", 0.3331, 0.5002, 0.5565], ["Si", 0.4998, 0.8343, 0.5557], ["Si", 0.5009, 0.3342, 0.5559], ["Si", 0.6675, 0.6673, 0.5561], ["Si", 0.833, 0.0004, 0.5563], ["Si", 0.6672, 0.1672, 0.5567], ["Si", 0.8336, 0.5003, 0.5563], ["Si", 0.9992, 0.8332, 0.5559], ["Si", 0.9995, 0.3327, 0.5562], ["C", 0.1667, 0.5, 0.5419], ["C", 0.3333, 0.8333, 0.5419], ["C", 0.1667, 1.0, 0.5419], ["C", 0.3333, 0.3333, 0.5419], ["C", 0.5, 0.6667, 0.5419], ["C", 0.5, 0.1667, 0.5419], ["C", 0.6667, 0.5, 0.5419], ["C", 0.8333, 0.8333, 0.5419], ["C", 0.6667, 1.0, 0.5419], ["C", 0.8333, 0.3333, 0.5419], ["C", 0.0, 0.6667, 0.5419], ["C", 0.0, 0.1667, 0.5419], ["Si", 0.1667, 0.5, 0.4996], ["Si", 0.3333, 0.8333, 0.4996], ["Si", 0.1667, 1.0, 0.4996], ["Si", 0.3333, 0.3333, 0.4996], ["Si", 0.5, 0.6667, 0.4996], ["Si", 0.5, 0.1667, 0.4996], ["Si", 0.6667, 0.5, 0.4996], ["Si", 0.8333, 0.8333, 0.4996], ["Si", 0.6667, 1.0, 0.4996], ["Si", 0.8333, 0.3333, 0.4996], ["Si", 0.0, 0.6667, 0.4996], ["Si", 0.0, 0.1667, 0.4996], ["C", 0.1667, 0.6667, 0.4856], ["C", 0.3333, 0.0, 0.4856], ["C", 0.1667, 0.1667, 0.4856], ["C", 0.3333, 0.5, 0.4856], ["C", 0.5, 0.8333, 0.4856], ["C", 0.5, 0.3333, 0.4856], ["C", 0.6667, 0.6667, 0.4856], ["C", 0.8333, 0.0, 0.4856], ["C", 0.6667, 0.1667, 0.4856], ["C", 0.8333, 0.5, 0.4856], ["C", 0.0, 0.8333, 0.4856], ["C", 0.0, 0.3333, 0.4856], ["Si", 0.1667, 0.6667, 0.4434], ["Si", 0.3333, 0.0, 0.4434], ["Si", 0.1667, 0.1667, 0.4434], ["Si", 0.3333, 0.5, 0.4434], ["Si", 0.5, 0.8333, 0.4434], ["Si", 0.5, 0.3333, 0.4434], ["Si", 0.6667, 0.6667, 0.4434], ["Si", 0.8333, 0.0, 0.4434], ["Si", 0.6667, 0.1667, 0.4434], ["Si", 0.8333, 0.5, 0.4434], ["Si", 0.0, 0.8333, 0.4434], ["Si", 0.0, 0.3333, 0.4434], ["C", 1.0, 0.5, 0.4295], ["C", 0.1667, 0.8333, 0.4295], ["C", 0.0, 0.0, 0.4295], ["C", 0.1667, 0.3333, 0.4295], ["C", 0.3333, 0.6667, 0.4295], ["C", 0.3333, 0.1667, 0.4295], ["C", 0.5, 0.5, 0.4295], ["C", 0.6667, 0.8333, 0.4295], ["C", 0.5, 1.0, 0.4295], ["C", 0.6667, 0.3333, 0.4295], ["C", 0.8333, 0.6667, 0.4295], ["C", 0.8333, 0.1667, 0.4295], ["Si", 1.0, 0.5, 0.3872], ["Si", 0.1667, 0.8333, 0.3872], ["Si", 0.0, 0.0, 0.3872], ["Si", 0.1667, 0.3333, 0.3872], ["Si", 0.3333, 0.6667, 0.3872], ["Si", 0.3333, 0.1667, 0.3872], ["Si", 0.5, 0.5, 0.3872], ["Si", 0.6667, 0.8333, 0.3872], ["Si", 0.5, 1.0, 0.3872], ["Si", 0.6667, 0.3333, 0.3872], ["Si", 0.8333, 0.6667, 0.3872], ["Si", 0.8333, 0.1667, 0.3872], ["C", 0.1667, 0.6667, 0.3731], ["C", 0.3333, 0.0, 0.3731], ["C", 0.1667, 0.1667, 0.3731], ["C", 0.3333, 0.5, 0.3731], ["C", 0.5, 0.8333, 0.3731], ["C", 0.5, 0.3333, 0.3731], ["C", 0.6667, 0.6667, 0.3731], ["C", 0.8333, 0.0, 0.3731], ["C", 0.6667, 0.1667, 0.3731], ["C", 0.8333, 0.5, 0.3731], ["C", 0.0, 0.8333, 0.3731], ["C", 0.0, 0.3333, 0.3731], ["H", 0.1667, 0.6667, 0.3492], ["H", 0.3333, 0.0, 0.3492], ["H", 0.1667, 0.1667, 0.3492], ["H", 0.3333, 0.5, 0.3492], ["H", 0.5, 0.8333, 0.3492], ["H", 0.5, 0.3333, 0.3492], ["H", 0.6667, 0.6667, 0.3492], ["H", 0.8333, 0.0, 0.3492], ["H", 0.6667, 0.1667, 0.3492], ["H", 0.8333, 0.5, 0.3492], ["H", 0.0, 0.8333, 0.3492], ["H", 0.0, 0.3333, 0.3492], ["Si", 0.0079, 0.5015, 0.0011], ["Si", 0.17, 0.8325, 0.002], ["Si", 0.0038, 0.9977, 0.9986], ["Si", 0.1671, 0.331, 0.9996], ["Si", 0.3363, 0.6736, 0.9989], ["Si", 0.3334, 0.1677, 0.0007], ["Si", 0.5022, 0.5017, 0.0005], ["Si", 0.6658, 0.8336, 0.9973], ["Si", 0.5034, 0.004, 0.001], ["Si", 0.6684, 0.3353, 0.0018], ["Si", 0.8394, 0.6664, 0.9974], ["Si", 0.8398, 0.1757, 0.9977], ["C", 0.171, 0.668, 0.0151], ["C", 0.3348, 0.0018, 0.0147], ["C", 0.167, 0.1653, 0.014], ["C", 0.3339, 0.5031, 0.0127], ["C", 0.5025, 0.8357, 0.0136], ["C", 0.5005, 0.3339, 0.0148], ["C", 0.6729, 0.6694, 0.0124], ["C", 0.8358, 0.0021, 0.0109], ["C", 0.671, 0.1699, 0.0143], ["C", 0.8376, 0.5016, 0.0131], ["C", 0.0006, 0.8315, 0.0137], ["C", 0.0046, 0.3351, 0.0146], ["Si", 0.1679, 0.6667, 0.0568], ["Si", 0.3335, 0.0005, 0.0566], ["Si", 0.1664, 0.1662, 0.0562], ["Si", 0.333, 0.5008, 0.0557], ["Si", 0.5004, 0.8334, 0.056], ["Si", 0.4997, 0.3331, 0.0567], ["Si", 0.6686, 0.6678, 0.0554], ["Si", 0.8336, 0.0004, 0.0548], ["Si", 0.6678, 0.1671, 0.0563], ["Si", 0.834, 0.5007, 0.0561], ["Si", 0.9991, 0.8327, 0.0561], ["Si", 0.0007, 0.3333, 0.0563], ["C", 0.1667, 0.5, 0.0702], ["C", 0.3333, 0.8333, 0.0702], ["C", 0.1667, 1.0, 0.0702], ["C", 0.3333, 0.3333, 0.0702], ["C", 0.5, 0.6667, 0.0702], ["C", 0.5, 0.1667, 0.0702], ["C", 0.6667, 0.5, 0.0702], ["C", 0.8333, 0.8333, 0.0702], ["C", 0.6667, 1.0, 0.0702], ["C", 0.8333, 0.3333, 0.0702], ["C", 0.0, 0.6667, 0.0702], ["C", 0.0, 0.1667, 0.0702], ["Si", 0.1667, 0.5, 0.1125], ["Si", 0.3333, 0.8333, 0.1125], ["Si", 0.1667, 1.0, 0.1125], ["Si", 0.3333, 0.3333, 0.1125], ["Si", 0.5, 0.6667, 0.1125], ["Si", 0.5, 0.1667, 0.1125], ["Si", 0.6667, 0.5, 0.1125], ["Si", 0.8333, 0.8333, 0.1125], ["Si", 0.6667, 1.0, 0.1125], ["Si", 0.8333, 0.3333, 0.1125], ["Si", 0.0, 0.6667, 0.1125], ["Si", 0.0, 0.1667, 0.1125], ["C", 0.1667, 0.6667, 0.1266], ["C", 0.3333, 0.0, 0.1266], ["C", 0.1667, 0.1667, 0.1266], ["C", 0.3333, 0.5, 0.1266], ["C", 0.5, 0.8333, 0.1266], ["C", 0.5, 0.3333, 0.1266], ["C", 0.6667, 0.6667, 0.1266], ["C", 0.8333, 0.0, 0.1266], ["C", 0.6667, 0.1667, 0.1266], ["C", 0.8333, 0.5, 0.1266], ["C", 0.0, 0.8333, 0.1266], ["C", 0.0, 0.3333, 0.1266], ["Si", 0.1667, 0.6667, 0.1687], ["Si", 0.3333, 0.0, 0.1687], ["Si", 0.1667, 0.1667, 0.1687], ["Si", 0.3333, 0.5, 0.1687], ["Si", 0.5, 0.8333, 0.1687], ["Si", 0.5, 0.3333, 0.1687], ["Si", 0.6667, 0.6667, 0.1687], ["Si", 0.8333, 0.0, 0.1687], ["Si", 0.6667, 0.1667, 0.1687], ["Si", 0.8333, 0.5, 0.1687], ["Si", 0.0, 0.8333, 0.1687], ["Si", 0.0, 0.3333, 0.1687], ["C", 1.0, 0.5, 0.1827], ["C", 0.1667, 0.8333, 0.1827], ["C", 0.0, 0.0, 0.1827], ["C", 0.1667, 0.3333, 0.1827], ["C", 0.3333, 0.6667, 0.1827], ["C", 0.3333, 0.1667, 0.1827], ["C", 0.5, 0.5, 0.1827], ["C", 0.6667, 0.8333, 0.1827], ["C", 0.5, 1.0, 0.1827], ["C", 0.6667, 0.3333, 0.1827], ["C", 0.8333, 0.6667, 0.1827], ["C", 0.8333, 0.1667, 0.1827], ["Si", 1.0, 0.5, 0.225], ["Si", 0.1667, 0.8333, 0.225], ["Si", 0.0, 0.0, 0.225], ["Si", 0.1667, 0.3333, 0.225], ["Si", 0.3333, 0.6667, 0.225], ["Si", 0.3333, 0.1667, 0.225], ["Si", 0.5, 0.5, 0.225], ["Si", 0.6667, 0.8333, 0.225], ["Si", 0.5, 1.0, 0.225], ["Si", 0.6667, 0.3333, 0.225], ["Si", 0.8333, 0.6667, 0.225], ["Si", 0.8333, 0.1667, 0.225], ["C", 0.1667, 0.6667, 0.2391], ["C", 0.3333, 0.0, 0.2391], ["C", 0.1667, 0.1667, 0.2391], ["C", 0.3333, 0.5, 0.2391], ["C", 0.5, 0.8333, 0.2391], ["C", 0.5, 0.3333, 0.2391], ["C", 0.6667, 0.6667, 0.2391], ["C", 0.8333, 0.0, 0.2391], ["C", 0.6667, 0.1667, 0.2391], ["C", 0.8333, 0.5, 0.2391], ["C", 0.0, 0.8333, 0.2391], ["C", 0.0, 0.3333, 0.2391], ["H", 0.1667, 0.6667, 0.263], ["H", 0.3333, 0.0, 0.263], ["H", 0.1667, 0.1667, 0.263], ["H", 0.3333, 0.5, 0.263], ["H", 0.5, 0.8333, 0.263], ["H", 0.5, 0.3333, 0.263], ["H", 0.6667, 0.6667, 0.263], ["H", 0.8333, 0.0, 0.263], ["H", 0.6667, 0.1667, 0.263], ["H", 0.8333, 0.5, 0.263], ["H", 0.0, 0.8333, 0.263], ["H", 0.0, 0.3333, 0.263], ["Al", 0.507, 0.3282, 0.8922], ["O", 0.3123, 0.8167, 0.6945], ["O", 0.6359, 0.4827, 0.9138], ["O", 0.1116, 0.7473, 0.9136], ["O", 0.4423, 0.5112, 0.7479], ["Al", 0.9626, 0.6632, 0.8275], ["O", 0.6655, 0.2132, 0.8059], ["Al", 0.3809, 0.1194, 0.8453], ["O", 0.0766, 0.2067, 0.7203], ["N", 0.6491, 0.3662, 0.7496], ["Al", 0.3607, 0.5167, 0.7118], ["Al", 0.6183, 0.5105, 0.7375], ["O", 0.6696, 0.6131, 0.8455], ["O", 0.3417, 0.1702, 0.9633], ["Zr", 0.4247, 0.81, 0.8487], ["O", 0.9288, 0.3407, 0.8397], ["Al", 0.8518, 0.4958, 0.6706], ["O", 0.3325, 0.6952, 0.6484], ["O", 0.9027, 0.9491, 0.7559], ["O", 0.496, 0.6823, 0.6961], ["N", 0.3376, 0.0849, 0.8055], ["O", 0.5102, 0.1818, 0.9117], ["O", 0.3564, 0.3562, 0.6959], ["O", 0.8564, 0.4032, 0.9183], ["N", 0.5519, 0.2965, 0.8542], ["O", 0.7965, 0.485, 0.821], ["O", 0.6204, 0.8597, 0.8584], ["Al", 0.8094, 0.9759, 0.6669], ["Al", 0.171, 0.8908, 0.8831], ["Al", 0.97, 0.3469, 0.9356], ["Zr", 0.0045, 0.8457, 0.6838], ["O", 0.0274, 0.5099, 0.9646], ["N", 0.6731, 0.3442, 0.6524], ["Al", 0.5437, 0.0575, 0.891], ["Zr", 0.807, 0.3474, 0.7707], ["O", 0.3365, 0.1935, 0.7449], ["Al", 0.3132, 0.2161, 0.7838], ["O", 0.0249, 0.9838, 0.9621], ["O", 0.2126, 0.0932, 0.8581], ["Al", 0.9362, 0.8036, 0.7626], ["O", 0.8557, 0.2108, 0.9626], ["Al", 0.485, 0.8299, 0.6749], ["N", 0.3027, 0.7148, 0.762], ["Al", 0.6418, 0.6721, 0.6746], ["O", 0.2861, 0.6055, 0.8617], ["Al", 0.4892, 0.5033, 0.9278], ["O", 0.751, 0.6815, 0.7511], ["O", 0.9087, 0.0132, 0.8412], ["Al", 0.6818, 0.1864, 0.6742], ["Al", 0.9912, 0.1443, 0.7572], ["O", 0.5192, 0.911, 0.9107], ["Al", 0.5006, 0.2012, 0.7342], ["O", 0.3344, 0.6975, 0.9612], ["Al", 0.2713, 0.4834, 0.8931], ["Zr", 0.7103, 0.794, 0.8292], ["O", 0.4459, 0.6279, 0.9135], ["Al", 0.4845, 0.8046, 0.777], ["O", 0.189, 0.5146, 0.707], ["O", 0.0665, 0.8127, 0.7386], ["O", 0.5032, 0.0216, 0.965], ["O", 0.0094, 0.5287, 0.7628], ["Al", 0.4053, 0.5221, 0.7885], ["Zr", 0.0232, 0.3408, 0.6813], ["N", 0.0185, 0.5061, 0.6506], ["O", 0.6554, 0.3362, 0.9643], ["Al", 0.5002, 0.1693, 0.9502], ["Al", 0.0517, 0.8445, 0.9411], ["O", 0.6394, 0.0198, 0.6976], ["Al", 0.5003, 0.7858, 0.9364], ["O", 0.5029, 0.4993, 0.965], ["O", 0.3646, 0.1833, 0.6486], ["O", 0.9459, 0.7913, 0.8019], ["O", 0.1367, 0.3436, 0.8648], ["O", 0.9886, 0.1972, 0.9118], ["Al", 0.6054, 0.447, 0.8274], ["N", 0.8401, 0.1878, 0.7545], ["O", 0.5221, 0.5085, 0.6488], ["Al", 0.4933, 0.0736, 0.7932], ["O", 0.1261, 0.984, 0.9122], ["Al", 0.162, 0.6482, 0.9396], ["O", 0.6384, 0.5202, 0.6975], ["O", 0.0074, 0.6532, 0.6922], ["N", 0.8101, 0.8442, 0.6961], ["O", 0.1645, 0.8146, 0.9656], ["Al", 0.3351, 0.0217, 0.6708], ["Al", 0.1309, 0.4695, 0.8389], ["Zr", 0.9249, 0.1802, 0.8678], ["O", 0.6196, 0.8756, 0.7488], ["O", 0.6403, 0.8203, 0.9614], ["N", 0.3719, 0.9617, 0.8668], ["O", 0.971, 0.9797, 0.6495], ["Al", 0.5084, 0.3544, 0.6721], ["O", 0.2246, 0.4777, 0.8026], ["Al", 0.7362, 0.2951, 0.8417], ["O", 0.4537, 0.3932, 0.801], ["Zr", 0.0885, 0.0138, 0.8222], ["O", 0.0413, 0.8033, 0.8541], ["N", 0.8328, 0.1573, 0.6538], ["Zr", 0.1623, 0.1809, 0.9296], ["Al", 0.6706, 0.0528, 0.7368], ["O", 0.4909, 0.0024, 0.6507], ["O", 0.8613, 0.6595, 0.9589], ["O", 0.8367, 0.3437, 0.695], ["Al", 0.7467, 0.8327, 0.7341], ["O", 0.4768, 0.913, 0.8067], ["N", 0.5345, 0.7019, 0.8023], ["Al", 0.1622, 0.5887, 0.7864], ["O", 0.8374, 0.662, 0.6508], ["O", 0.5219, 0.0662, 0.7534], ["Al", 0.2305, 0.1913, 0.7132], ["O", 0.1509, 0.3291, 0.6499], ["Zr", 0.1648, 0.6934, 0.7295], ["Al", 0.171, 0.6908, 0.6646], ["O", 0.4945, 0.1761, 0.695], ["N", 0.3445, 0.3451, 0.9064], ["O", 0.1573, 0.3076, 0.9633], ["N", 0.1207, 0.1597, 0.7883], ["N", 0.642, 0.8265, 0.6502], ["O", 0.1477, 0.494, 0.9187], ["N", 0.1724, 0.8565, 0.65], ["Al", 0.7719, 0.4803, 0.9369], ["O", 0.103, 0.6186, 0.8213], ["O", 0.1951, 0.0305, 0.6946], ["O", 0.7132, 0.1581, 0.8702]]}, "structure_after_r2scan": {"lattice_angstrom": [[9.228, 5.328, 0.0], [-9.228, 5.328, 0.0], [0.0, 0.0, 44.769]], "sites_fractional": [["Si", 0.0019, 0.4979, 0.6121], ["Si", 0.1653, 0.8385, 0.6117], ["Si", 0.9943, 0.9958, 0.6123], ["Si", 0.1625, 0.3314, 0.6132], ["Si", 0.3319, 0.67, 0.6113], ["Si", 0.3364, 0.1705, 0.6115], ["Si", 0.5016, 0.5013, 0.6117], ["Si", 0.6585, 0.8301, 0.6119], ["Si", 0.4969, 0.0003, 0.6121], ["Si", 0.6667, 0.3346, 0.6135], ["Si", 0.8327, 0.6649, 0.6127], ["Si", 0.8327, 0.164, 0.6142], ["C", 0.1653, 0.6685, 0.5978], ["C", 0.3333, 0.0027, 0.5977], ["C", 0.1648, 0.165, 0.5996], ["C", 0.3321, 0.5003, 0.5996], ["C", 0.4968, 0.8349, 0.5974], ["C", 0.501, 0.3356, 0.5977], ["C", 0.667, 0.6673, 0.5982], ["C", 0.8298, 0.9982, 0.5984], ["C", 0.666, 0.1664, 0.5995], ["C", 0.8338, 0.4997, 0.5986], ["C", 0.9967, 0.8323, 0.5981], ["C", 0.9978, 0.3303, 0.5981], ["Si", 0.1662, 0.6669, 0.5559], ["Si", 0.3336, 0.0004, 0.5557], ["Si", 0.166, 0.1662, 0.5564], ["Si", 0.3328, 0.4998, 0.5564], ["Si", 0.4994, 0.834, 0.5556], ["Si", 0.5006, 0.3338, 0.5559], ["Si", 0.6672, 0.6668, 0.556], ["Si", 0.8326, 0.9999, 0.5562], ["Si", 0.6668, 0.1666, 0.5566], ["Si", 0.8333, 0.4998, 0.5563], ["Si", 0.999, 0.8327, 0.5559], ["Si", 0.9991, 0.3323, 0.5562], ["C", 0.1667, 0.5, 0.5419], ["C", 0.3333, 0.8333, 0.5419], ["C", 0.1667, 1.0, 0.5419], ["C", 0.3333, 0.3333, 0.5419], ["C", 0.5, 0.6667, 0.5419], ["C", 0.5, 0.1667, 0.5419], ["C", 0.6667, 0.5, 0.5419], ["C", 0.8333, 0.8333, 0.5419], ["C", 0.6667, 1.0, 0.5419], ["C", 0.8333, 0.3333, 0.5419], ["C", 0.0, 0.6667, 0.5419], ["C", 0.0, 0.1667, 0.5419], ["Si", 0.1667, 0.5, 0.4996], ["Si", 0.3333, 0.8333, 0.4996], ["Si", 0.1667, 1.0, 0.4996], ["Si", 0.3333, 0.3333, 0.4996], ["Si", 0.5, 0.6667, 0.4996], ["Si", 0.5, 0.1667, 0.4996], ["Si", 0.6667, 0.5, 0.4996], ["Si", 0.8333, 0.8333, 0.4996], ["Si", 0.6667, 1.0, 0.4996], ["Si", 0.8333, 0.3333, 0.4996], ["Si", 0.0, 0.6667, 0.4996], ["Si", 0.0, 0.1667, 0.4996], ["C", 0.1667, 0.6667, 0.4856], ["C", 0.3333, 0.0, 0.4856], ["C", 0.1667, 0.1667, 0.4856], ["C", 0.3333, 0.5, 0.4856], ["C", 0.5, 0.8333, 0.4856], ["C", 0.5, 0.3333, 0.4856], ["C", 0.6667, 0.6667, 0.4856], ["C", 0.8333, 0.0, 0.4856], ["C", 0.6667, 0.1667, 0.4856], ["C", 0.8333, 0.5, 0.4856], ["C", 0.0, 0.8333, 0.4856], ["C", 0.0, 0.3333, 0.4856], ["Si", 0.1667, 0.6667, 0.4434], ["Si", 0.3333, 0.0, 0.4434], ["Si", 0.1667, 0.1667, 0.4434], ["Si", 0.3333, 0.5, 0.4434], ["Si", 0.5, 0.8333, 0.4434], ["Si", 0.5, 0.3333, 0.4434], ["Si", 0.6667, 0.6667, 0.4434], ["Si", 0.8333, 0.0, 0.4434], ["Si", 0.6667, 0.1667, 0.4434], ["Si", 0.8333, 0.5, 0.4434], ["Si", 0.0, 0.8333, 0.4434], ["Si", 0.0, 0.3333, 0.4434], ["C", 1.0, 0.5, 0.4295], ["C", 0.1667, 0.8333, 0.4295], ["C", 0.0, 0.0, 0.4295], ["C", 0.1667, 0.3333, 0.4295], ["C", 0.3333, 0.6667, 0.4295], ["C", 0.3333, 0.1667, 0.4295], ["C", 0.5, 0.5, 0.4295], ["C", 0.6667, 0.8333, 0.4295], ["C", 0.5, 1.0, 0.4295], ["C", 0.6667, 0.3333, 0.4295], ["C", 0.8333, 0.6667, 0.4295], ["C", 0.8333, 0.1667, 0.4295], ["Si", 1.0, 0.5, 0.3872], ["Si", 0.1667, 0.8333, 0.3872], ["Si", 0.0, 0.0, 0.3872], ["Si", 0.1667, 0.3333, 0.3872], ["Si", 0.3333, 0.6667, 0.3872], ["Si", 0.3333, 0.1667, 0.3872], ["Si", 0.5, 0.5, 0.3872], ["Si", 0.6667, 0.8333, 0.3872], ["Si", 0.5, 1.0, 0.3872], ["Si", 0.6667, 0.3333, 0.3872], ["Si", 0.8333, 0.6667, 0.3872], ["Si", 0.8333, 0.1667, 0.3872], ["C", 0.1667, 0.6667, 0.3731], ["C", 0.3333, 0.0, 0.3731], ["C", 0.1667, 0.1667, 0.3731], ["C", 0.3333, 0.5, 0.3731], ["C", 0.5, 0.8333, 0.3731], ["C", 0.5, 0.3333, 0.3731], ["C", 0.6667, 0.6667, 0.3731], ["C", 0.8333, 0.0, 0.3731], ["C", 0.6667, 0.1667, 0.3731], ["C", 0.8333, 0.5, 0.3731], ["C", 0.0, 0.8333, 0.3731], ["C", 0.0, 0.3333, 0.3731], ["H", 0.1667, 0.6667, 0.3492], ["H", 0.3333, 0.0, 0.3492], ["H", 0.1667, 0.1667, 0.3492], ["H", 0.3333, 0.5, 0.3492], ["H", 0.5, 0.8333, 0.3492], ["H", 0.5, 0.3333, 0.3492], ["H", 0.6667, 0.6667, 0.3492], ["H", 0.8333, 0.0, 0.3492], ["H", 0.6667, 0.1667, 0.3492], ["H", 0.8333, 0.5, 0.3492], ["H", 0.0, 0.8333, 0.3492], ["H", 0.0, 0.3333, 0.3492], ["Si", 0.0057, 0.4993, 0.0011], ["Si", 0.1684, 0.8306, 0.0019], ["Si", 0.0017, 0.9956, 0.999], ["Si", 0.1653, 0.3288, 0.9998], ["Si", 0.3342, 0.6709, 0.9992], ["Si", 0.3318, 0.1653, 0.0007], ["Si", 0.5005, 0.4996, 0.0003], ["Si", 0.6638, 0.8313, 0.9975], ["Si", 0.5015, 0.0021, 0.0013], ["Si", 0.6662, 0.3328, 0.0016], ["Si", 0.837, 0.6644, 0.9977], ["Si", 0.8377, 0.1733, 0.9979], ["C", 0.169, 0.666, 0.0151], ["C", 0.3328, 0.9996, 0.0148], ["C", 0.1658, 0.1636, 0.014], ["C", 0.3327, 0.5009, 0.0126], ["C", 0.5008, 0.8338, 0.0137], ["C", 0.4991, 0.3323, 0.0147], ["C", 0.6708, 0.6673, 0.0124], ["C", 0.834, 0.0001, 0.011], ["C", 0.6697, 0.1681, 0.0144], ["C", 0.8356, 0.4994, 0.013], ["C", 0.9991, 0.8295, 0.0138], ["C", 0.003, 0.3333, 0.0146], ["Si", 0.1676, 0.6663, 0.0567], ["Si", 0.333, 0.0, 0.0566], ["Si", 0.1663, 0.1658, 0.0562], ["Si", 0.3327, 0.5004, 0.0556], ["Si", 0.5001, 0.8331, 0.0559], ["Si", 0.4994, 0.3327, 0.0565], ["Si", 0.6683, 0.6673, 0.0554], ["Si", 0.8332, 0.0, 0.0548], ["Si", 0.6676, 0.1669, 0.0562], ["Si", 0.8336, 0.5001, 0.056], ["Si", 0.9988, 0.8322, 0.0561], ["Si", 0.0005, 0.333, 0.0563], ["C", 0.1667, 0.5, 0.0702], ["C", 0.3333, 0.8333, 0.0702], ["C", 0.1667, 1.0, 0.0702], ["C", 0.3333, 0.3333, 0.0702], ["C", 0.5, 0.6667, 0.0702], ["C", 0.5, 0.1667, 0.0702], ["C", 0.6667, 0.5, 0.0702], ["C", 0.8333, 0.8333, 0.0702], ["C", 0.6667, 1.0, 0.0702], ["C", 0.8333, 0.3333, 0.0702], ["C", 0.0, 0.6667, 0.0702], ["C", 0.0, 0.1667, 0.0702], ["Si", 0.1667, 0.5, 0.1125], ["Si", 0.3333, 0.8333, 0.1125], ["Si", 0.1667, 1.0, 0.1125], ["Si", 0.3333, 0.3333, 0.1125], ["Si", 0.5, 0.6667, 0.1125], ["Si", 0.5, 0.1667, 0.1125], ["Si", 0.6667, 0.5, 0.1125], ["Si", 0.8333, 0.8333, 0.1125], ["Si", 0.6667, 1.0, 0.1125], ["Si", 0.8333, 0.3333, 0.1125], ["Si", 0.0, 0.6667, 0.1125], ["Si", 0.0, 0.1667, 0.1125], ["C", 0.1667, 0.6667, 0.1266], ["C", 0.3333, 0.0, 0.1266], ["C", 0.1667, 0.1667, 0.1266], ["C", 0.3333, 0.5, 0.1266], ["C", 0.5, 0.8333, 0.1266], ["C", 0.5, 0.3333, 0.1266], ["C", 0.6667, 0.6667, 0.1266], ["C", 0.8333, 0.0, 0.1266], ["C", 0.6667, 0.1667, 0.1266], ["C", 0.8333, 0.5, 0.1266], ["C", 0.0, 0.8333, 0.1266], ["C", 0.0, 0.3333, 0.1266], ["Si", 0.1667, 0.6667, 0.1687], ["Si", 0.3333, 0.0, 0.1687], ["Si", 0.1667, 0.1667, 0.1687], ["Si", 0.3333, 0.5, 0.1687], ["Si", 0.5, 0.8333, 0.1687], ["Si", 0.5, 0.3333, 0.1687], ["Si", 0.6667, 0.6667, 0.1687], ["Si", 0.8333, 0.0, 0.1687], ["Si", 0.6667, 0.1667, 0.1687], ["Si", 0.8333, 0.5, 0.1687], ["Si", 0.0, 0.8333, 0.1687], ["Si", 0.0, 0.3333, 0.1687], ["C", 1.0, 0.5, 0.1827], ["C", 0.1667, 0.8333, 0.1827], ["C", 0.0, 0.0, 0.1827], ["C", 0.1667, 0.3333, 0.1827], ["C", 0.3333, 0.6667, 0.1827], ["C", 0.3333, 0.1667, 0.1827], ["C", 0.5, 0.5, 0.1827], ["C", 0.6667, 0.8333, 0.1827], ["C", 0.5, 1.0, 0.1827], ["C", 0.6667, 0.3333, 0.1827], ["C", 0.8333, 0.6667, 0.1827], ["C", 0.8333, 0.1667, 0.1827], ["Si", 1.0, 0.5, 0.225], ["Si", 0.1667, 0.8333, 0.225], ["Si", 0.0, 0.0, 0.225], ["Si", 0.1667, 0.3333, 0.225], ["Si", 0.3333, 0.6667, 0.225], ["Si", 0.3333, 0.1667, 0.225], ["Si", 0.5, 0.5, 0.225], ["Si", 0.6667, 0.8333, 0.225], ["Si", 0.5, 1.0, 0.225], ["Si", 0.6667, 0.3333, 0.225], ["Si", 0.8333, 0.6667, 0.225], ["Si", 0.8333, 0.1667, 0.225], ["C", 0.1667, 0.6667, 0.2391], ["C", 0.3333, 0.0, 0.2391], ["C", 0.1667, 0.1667, 0.2391], ["C", 0.3333, 0.5, 0.2391], ["C", 0.5, 0.8333, 0.2391], ["C", 0.5, 0.3333, 0.2391], ["C", 0.6667, 0.6667, 0.2391], ["C", 0.8333, 0.0, 0.2391], ["C", 0.6667, 0.1667, 0.2391], ["C", 0.8333, 0.5, 0.2391], ["C", 0.0, 0.8333, 0.2391], ["C", 0.0, 0.3333, 0.2391], ["H", 0.1667, 0.6667, 0.263], ["H", 0.3333, 0.0, 0.263], ["H", 0.1667, 0.1667, 0.263], ["H", 0.3333, 0.5, 0.263], ["H", 0.5, 0.8333, 0.263], ["H", 0.5, 0.3333, 0.263], ["H", 0.6667, 0.6667, 0.263], ["H", 0.8333, 0.0, 0.263], ["H", 0.6667, 0.1667, 0.263], ["H", 0.8333, 0.5, 0.263], ["H", 0.0, 0.8333, 0.263], ["H", 0.0, 0.3333, 0.263], ["Al", 0.5003, 0.3188, 0.8922], ["O", 0.3068, 0.806, 0.6947], ["O", 0.6301, 0.4745, 0.9136], ["O", 0.107, 0.7416, 0.9137], ["O", 0.4367, 0.5023, 0.7473], ["Al", 0.9548, 0.6509, 0.8276], ["O", 0.658, 0.2027, 0.8057], ["Al", 0.3708, 0.1068, 0.8454], ["O", 0.0701, 0.1968, 0.7205], ["N", 0.6417, 0.3557, 0.7492], ["Al", 0.3555, 0.5089, 0.7112], ["Al", 0.6129, 0.5012, 0.7369], ["O", 0.6504, 0.5991, 0.8466], ["O", 0.3384, 0.166, 0.9631], ["Zr", 0.3974, 0.7948, 0.8461], ["O", 0.9212, 0.3301, 0.8399], ["Al", 0.8463, 0.4893, 0.6706], ["O", 0.3293, 0.6914, 0.6482], ["O", 0.8953, 0.9378, 0.7555], ["O", 0.4915, 0.6736, 0.6955], ["N", 0.3291, 0.0737, 0.8055], ["O", 0.5023, 0.1714, 0.9113], ["O", 0.3518, 0.3482, 0.6957], ["O", 0.8515, 0.3979, 0.918], ["N", 0.5412, 0.2841, 0.854], ["O", 0.7865, 0.4756, 0.8225], ["O", 0.5893, 0.8435, 0.8581], ["Al", 0.805, 0.9698, 0.6666], ["Al", 0.1598, 0.8836, 0.8832], ["Al", 0.9653, 0.3431, 0.9358], ["Zr", 0.0, 0.8402, 0.6832], ["O", 0.0244, 0.5061, 0.9645], ["N", 0.6691, 0.3384, 0.6522], ["Al", 0.5359, 0.044, 0.8909], ["Zr", 0.7981, 0.3342, 0.7699], ["O", 0.3289, 0.1851, 0.745], ["Al", 0.3022, 0.2035, 0.7841], ["O", 0.0219, 0.9804, 0.9625], ["O", 0.2001, 0.0723, 0.8585], ["Al", 0.9292, 0.793, 0.7626], ["O", 0.8532, 0.2072, 0.9627], ["Al", 0.4814, 0.8225, 0.6746], ["N", 0.2945, 0.6997, 0.7616], ["Al", 0.639, 0.6658, 0.6739], ["O", 0.2739, 0.591, 0.8616], ["Al", 0.4842, 0.4965, 0.9276], ["O", 0.7454, 0.6715, 0.7504], ["O", 0.8938, 0.997, 0.8422], ["Al", 0.6758, 0.1788, 0.6734], ["Al", 0.983, 0.1321, 0.7571], ["O", 0.5178, 0.9087, 0.9129], ["Al", 0.4919, 0.1917, 0.7338], ["O", 0.3308, 0.6923, 0.9614], ["Al", 0.2654, 0.4747, 0.8933], ["Zr", 0.6908, 0.7816, 0.8312], ["O", 0.4413, 0.6215, 0.9134], ["Al", 0.4774, 0.7932, 0.7761], ["O", 0.184, 0.5053, 0.7065], ["O", 0.0627, 0.8041, 0.7393], ["O", 0.5002, 0.0195, 0.9655], ["O", 0.0, 0.515, 0.7627], ["Al", 0.3985, 0.5117, 0.7877], ["Zr", 0.0175, 0.3346, 0.6807], ["N", 0.0139, 0.5018, 0.6506], ["O", 0.6519, 0.3321, 0.964], ["Al", 0.4966, 0.1642, 0.9499], ["Al", 0.0435, 0.8362, 0.9415], ["O", 0.6323, 0.0107, 0.6969], ["Al", 0.4966, 0.7783, 0.937], ["O", 0.5012, 0.4961, 0.9648], ["O", 0.3611, 0.1795, 0.6482], ["O", 0.9409, 0.7783, 0.8016], ["O", 0.1286, 0.3284, 0.8643], ["O", 0.983, 0.1918, 0.9121], ["Al", 0.5939, 0.4361, 0.8279], ["N", 0.8302, 0.1743, 0.7542], ["O", 0.5194, 0.5031, 0.6485], ["Al", 0.4857, 0.0649, 0.7925], ["O", 0.1124, 0.9741, 0.9124], ["Al", 0.159, 0.6443, 0.9398], ["O", 0.6352, 0.5129, 0.697], ["O", 0.9998, 0.6467, 0.6923], ["N", 0.8061, 0.8388, 0.6957], ["O", 0.1609, 0.8111, 0.9655], ["Al", 0.331, 0.0186, 0.6701], ["Al", 0.1226, 0.4546, 0.8387], ["Zr", 0.9168, 0.1704, 0.8686], ["O", 0.612, 0.8646, 0.7479], ["O", 0.6381, 0.8155, 0.9617], ["N", 0.3623, 0.9492, 0.8668], ["O", 0.9677, 0.9753, 0.6492], ["Al", 0.5044, 0.3482, 0.6716], ["O", 0.2173, 0.4654, 0.8023], ["Al", 0.7277, 0.2849, 0.8417], ["O", 0.444, 0.3818, 0.801], ["Zr", 0.0737, 0.9978, 0.8225], ["O", 0.0301, 0.7888, 0.8544], ["N", 0.8284, 0.1517, 0.6536], ["Zr", 0.156, 0.1733, 0.9306], ["Al", 0.6612, 0.0412, 0.736], ["O", 0.4876, 0.9993, 0.6504], ["O", 0.8584, 0.6572, 0.9587], ["O", 0.8308, 0.3362, 0.6948], ["Al", 0.7405, 0.8225, 0.7337], ["O", 0.4667, 0.9022, 0.8051], ["N", 0.5278, 0.6914, 0.8014], ["Al", 0.1529, 0.5746, 0.7859], ["O", 0.8323, 0.6578, 0.6506], ["O", 0.5143, 0.0573, 0.7527], ["Al", 0.2247, 0.1841, 0.7131], ["O", 0.1466, 0.3248, 0.6497], ["Zr", 0.1594, 0.6857, 0.7292], ["Al", 0.1675, 0.6854, 0.6645], ["O", 0.4881, 0.169, 0.6945], ["N", 0.3384, 0.3379, 0.9063], ["O", 0.1542, 0.3037, 0.9634], ["N", 0.1092, 0.1449, 0.7889], ["N", 0.6378, 0.8207, 0.6499], ["O", 0.1429, 0.488, 0.9186], ["N", 0.1695, 0.8519, 0.65], ["Al", 0.7679, 0.4756, 0.9369], ["O", 0.0976, 0.6085, 0.8211], ["O", 0.1908, 0.0238, 0.6945], ["O", 0.7046, 0.1475, 0.8698]]}, "definitions": "The barrier for holes is the channel's valence edge less the insulator's, and that for electrons is the insulator's conduction edge less the channel's. By our own rule, the glass's valence edge passes over one filled level for every 20 anions, which in oxides usually puts it 0.2 to 0.7 eV under the highest, and with nitrogen can put it further. Its conduction edge passes over up to as many empty levels that are spread over fewer than ten atoms.", "run_times": ["r²SCAN and HSE06 on the channel's crystal (8 atoms): 8 s on 16 vCPUs (Intel Xeon).", "melt, quench and vibrations of the glass with PET-MAD, 6 runs (123 atoms): 2,378 to 3,156 s each on 4 vCPUs (AMD EPYC).", "r²SCAN relaxation of the glass in the DFT code, 6 runs (123 atoms): 131 to 449 s each on 16 vCPUs (Intel Xeon).", "levels of the glass in the DFT code, once with HSE06 and twice with dielectric-dependent PBE0, 6 runs (123 atoms): 229 to 323 s each on 16 vCPUs (Intel Xeon).", "melt and quench of the insulator on the channel with PET-MAD, 10 runs (292 atoms): 984 to 1,915 s each on 16 vCPUs (AMD EPYC, Intel Xeon).", "r²SCAN relaxation of the stack in the DFT code, 10 runs (388 atoms): 193 to 281 s each on 16 vCPUs (Intel Xeon)."]}